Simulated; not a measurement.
{"formula": "KClO4", "space_group": "Pnma", "property": "the electronic and static permittivities, Born charges and optical vibrations at Γ", "method": {"name": "the dielectric response, starting from the crystal as relaxed in HSEsol", "program": "our DFT code", "run_in": "HSEsol", "as_run": ["Our DFT code calculated the response to a field and the vibrations at Γ by perturbation theory in HSEsol, for the relaxed crystal. The force constants come from a coarser k-mesh than usual, and are corrected by the change that r²SCAN shows between the two."], "by_quantity": ["birefringence: HSEsol, of the electrons alone, at long wavelengths; in size", "refractive index: HSEsol, of the electrons alone, at long wavelengths"], "in_general": "Perturbation theory gives the electronic permittivity and, except in most magnets, the Born charges. Where it can't take the ground state's functional, another stands in. Harmonic vibrations give the ions' part. Against measurements, r²SCAN's electronic permittivity was typically 5% off (HSE06's 2%), at worst 31% high or 66% low, and the top frequency 3%. Across 120 crystals, r²SCAN's static permittivity was typically 4% off below 20, and 21% above. Our DFT code gives the electrons' response and force constants. A repeat uses VASP. Our own scripts take slopes where runs give only forces or Berry phases, impose symmetry and sum rules, find the modes, and apply Gonze and Lee's formulas."}, "notes": ["Our DFT code calculated the response to a field and the vibrations at Γ by perturbation theory in HSEsol, for the relaxed crystal. The force constants come from a coarser k-mesh than usual, and are corrected by the change that r²SCAN shows between the two."], "structure": {"cell": {"a": 8.759, "b": 5.663, "c": 7.229}, "sites": [["K", "4c", 0.1814, 0.25, 0.159], ["Cl", "4c", 0.0683, 0.25, 0.6864], ["O", "4c", 0.1911, 0.25, 0.5561], ["O", "4c", 0.4251, 0.25, 0.9068], ["O", "8d", 0.0798, 0.0439, 0.8017]], "relaxed_in": "HSEsol", "starting_structure": "a measured one from the Crystallography Open Database"}, "values": {"electronic_permittivity": 2.14, "static_permittivity": 6.6, "refractive_index": 1.463, "birefringence": 0.003, "lowest_optical_vibration_at_Γ_in_cm⁻¹": 43, "highest_vibration_at_Γ_without_the_longitudinal_shift_in_cm⁻¹": 1256, "highest_vibration_at_Γ_with_the_longitudinal_shift_in_cm⁻¹": 1266}, "notes_on_the_results": {"notes": ["Electronic permittivity ε∞, with the ions held: 2.14 along a, 2.14 along b and 2.14 along c, with a mean of 2.14. Well below the gap and above the vibrations, the mean gives a refractive index of 1.463, and the birefringence is 0.003.", "Born charges in e, as means over directions: K +1.25, Cl +3.33, O1 −1.12 (principal values −1.82, −0.79 and −0.77), O2 −1.11 (principal values −1.90, −0.74 and −0.70), O3 −1.17 (principal values −1.92, −0.81 and −0.78).", "Static permittivity, with the ions free and the cell held: 5.44 along a, 8.66 along b and 5.82 along c, with a mean of 6.64. Of the 4.50 that the ions add to the mean, 1.52 comes from the vibration at 54 cm⁻¹ (kinetic energy 68% O and 29% K), 0.51 from that at 132 cm⁻¹ (58% K and 34% O) and 0.44 from that at 79 cm⁻¹ (68% O, 20% K and 13% Cl). The polar vibrations' mean frequency, weighted by what each adds and taken over inverse squares, is 73 cm⁻¹.", "Optical vibrations at Γ, without the longitudinal shift, run from 43 to 1256 cm⁻¹, and number 69. The lowest one's kinetic energy is 57% O and 41% K, and the highest one's 56% O and 44% Cl. With the field that a long polar wave brings, the highest frequency in any direction is 1266 cm⁻¹."]}, "run_times": {"this_calculation": ["Our DFT code, HSEsol DFPT Γ-point phonons with their ground state (24 atoms, 12 k-points): 14 min on 16 vCPUs (AMD EPYC).", "Our DFT code, r²SCAN DFPT Γ-point phonons with their ground state, 2 runs (24 atoms): 22 s (12 k-points) and 26 s (24 k-points) on 16 vCPUs (AMD EPYC).", "Our DFT code, HSEsol single point (24 atoms, 8 k-points): 26 s on 16 vCPUs (AMD EPYC).", "Our DFT code, HSEsol DFPT permittivity and Born charges with their ground state (24 atoms, 8 k-points): 4.7 min on 16 vCPUs (AMD EPYC).", "Together these used 5.3 vCPU-hours."]}}